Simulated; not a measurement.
{"formula": "Na2U2HfSe6", "space_group": "C2/m", "property": "band gap", "method": {"name": "HSE06, without phonons or spin–orbit coupling", "program": "dft", "known_error": "We have no test on such magnets, and in our tests on four magnetic dioxides of actinides HSE06 missed the measured gap by 0.3 eV on average."}, "notes": ["The least direct gap is taken within one spin.", "HSE06 with spin–orbit coupling isn't set up here for magnets.", "Spin–orbit coupling, which is left out, splits a partly filled f shell, and may change this gap markedly.", "Coordinates of k are in the reciprocal axes of the conventional cell.", "The remaining notes are on the crystal's structure and ground state.", "A partly filled 5f shell has several states in r²SCAN, and a calculation can end in one that is up to 0.1 eV per atom above the lowest, with another gap and another ranking of the magnetic orders.", "The ground state's moments on uranium are the spins alone, without the orbital moments that spin–orbit coupling brings. The real moments on uranium, and their order, may be quite different, or they may vanish.", "r²SCAN puts the filled 5f levels of uranium too high and the empty ones too low, which can close a gap, and then makes its magnetic order unreliable.", "r²SCAN+rVV10 can give a metal moments that are too large, or that the real one lacks, and can choose the wrong order."], "caution": "The crystal's structure or ground state is in some doubt; see the notes after the results.", "values": {"band_gap_eV": 0.45, "gap_type": "indirect", "valence_top_at": "Γ", "conduction_bottom_at": "zone-boundary point k = (0, 1, 0)", "least_direct_gap_eV": 0.59, "least_direct_gap_at": "zone-boundary point k = (0, 1, 0)", "band_gap_with_spin_orbit_eV": null}, "structure": {"cell": {"a": 7.128, "b": 12.153, "c": 7.273, "beta": 109.17}, "sites": [["Na", "4g", 0, 0.172, 0], ["U", "4h", 0, 0.3347, 0.5], ["Hf", "2c", 0, 0, 0.5], ["Se", "4i", 0.2286, 0, 0.2689], ["Se", "8j", 0.2342, 0.1557, 0.7317]], "relaxed_in": "r²SCAN+rVV10", "starting_structure": "a calculated one from the Alexandria database"}, "ground_state": {"method": "r²SCAN+rVV10", "program": "dft", "energy_above_hull_meV_per_atom": 50, "band_gap_eV": 0.0, "band_gap_with_spin_orbit_eV": 0.0, "magnetic_order": "ferromagnetic", "kind_of_order_is_decided_in_this_method": false}, "notes_on_the_results": {"notes": ["Both edges belong to the majority spin.", "The remaining notes are on the crystal's structure and ground state.", "The magnetic order is undecided, since an order that lay near or below parallel spins in rougher runs has no final run on this structure.", "The ground state's bands, in r²SCAN+rVV10, touch or overlap only slightly, and that functional can close a real gap.", "Spin–orbit coupling takes the ground state's density of states at the Fermi level from 0.08 to 0.10 per eV per atom."]}, "run_times": {"this_property": ["HSE06 single point with band energies, 3 runs (11 atoms, 4×4×4 k-mesh, spin-polarised): from 14 min to 88 min (both of those: bands at 3 k-points) on 32 vCPUs (Intel Xeon), summing to 2.6 h.", "PBEsol+U single point, 3 runs (11 atoms, 8 k-points, spin-polarised): 19 s to 3.5 min each on 4 vCPUs (Intel Xeon), summing to 5.0 min.", "PBEsol+U search for the lowest filling of the orbitals (11 atoms, 8 k-points, spin-polarised, light settings): 2.7 min on 4 vCPUs (Intel Xeon).", "Together these used 84 vCPU-hours."]}}